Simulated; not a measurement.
{"formula": "Ni2CoS4", "space_group": "Fd-3m", "property": "vacancy", "of": {"defect": "S vacancy", "charge": 0}, "method": {"name": "r²SCAN supercell, relaxed in a fixed cell", "program": "dft", "known_error": "In 25 pure metals the vacancy's energy was 0.3 eV from the measured one on average and up to 1.1 eV off; no alloy or metallic compound was checked, and of magnetic compounds only two oxides, whose O vacancies were 0.3 and 0.9 eV too high."}, "notes": ["It is in a ferrimagnetic supercell of 56 atoms that repeats every 9.5 Å.", "In the compound the chemical potential of S is at most its element's, and wherever it is lower, the vacancy costs less by as much.", "The remaining notes are on the crystal's structure and ground state.", "A real form can lie above another if it is made at high pressure or temperature. DFT can also misrank two forms, as r²SCAN puts rutile above anatase, and hcp Co above bcc.", "Without a U, r²SCAN can turn an insulating sulfide or selenide with moments into a metal, as r²SCAN did GaV₄S₈ in our tests, though most such metals had no gap in HSE06 either.", "r²SCAN can give a metal moments that are too large, or that the real one lacks, and can choose the wrong order."], "caution": "The crystal's structure or ground state is in some doubt; see the notes after the results.", "values": {"formation_energy_with_its_atom_put_in_its_element_eV": 1.88, "the_same_with_no_atom_moved_eV": 2.33, "element_as": "orthorhombic S₈ (space group Fddd)", "change_of_net_moment_muB": -0.4}, "structure": {"origin_choice": 2, "cell": {"a": 9.505}, "sites": [["Ni", "16c", 0, 0, 0], ["Co", "8b", 0.375, 0.375, 0.375], ["S", "32e", 0.242, 0.242, 0.242]], "relaxed_in": "r²SCAN", "starting_structure": "a calculated one from the Materials Project"}, "ground_state": {"method": "r²SCAN", "program": "dft", "energy_above_hull_meV_per_atom": 38, "magnetic_order": "ferrimagnetic"}, "notes_on_the_results": {"notes": ["Relaxing moves the nearest atoms: 1 Co by 1.50 Å outwards; 3 Ni by 0.09 Å outwards. The distances that shorten by 0.4 Å or more, to under 3.6 Å, are 1 Co–Co from 4.12 to 2.60 Å, 3 Co–S from 3.97 to 2.78 Å and 6 Co–Ni from 3.94 to 3.44 Å.", "A learned potential (PET-OMat) gave DFT its first guess. It also pushed the atoms around this vacancy to look for other minima, and the lowest that it reached in that way led DFT to the form that counts. Such a search can miss a still lower one. Also relaxed: the same site from its first guess, 0.02 eV higher (its largest move is Co's 0.48 Å); the same site from the undistorted crystal, 0.15 eV higher (its largest move is Co's 0.28 Å). Part of that comparison is only on the relaxation's coarser k-points.", "The remaining notes are on the crystal's structure and ground state.", "The crystal lies 38 meV per atom above another structure of this formula, one from the Materials Project in space group Imma."]}, "run_times": {"this_property": ["The learned potential PET-OMat, relaxations of a supercell with a vacancy (55 atoms, 1 defect position): 36 s on 16 vCPUs (AMD EPYC).", "r²SCAN relaxation in a fixed cell, 4 runs (3×3×3 k-mesh, spin-polarised): from 56 s (56 atoms, 4 steps) to 73 s (55 atoms, 5 steps) on 16 vCPUs (AMD EPYC), summing to 4.3 min.", "r²SCAN single point, 4 runs (spin-polarised): from 12 s (14 atoms, 1,024 k-points) to 4.4 min (55 atoms, 256 k-points) on 16 vCPUs (AMD EPYC), summing to 8.4 min.", "r²SCAN single point (14 atoms, 108 k-points, spin-polarised): 12 s on 4 vCPUs (AMD EPYC).", "Together these used 3.6 vCPU-hours.", "Its runs, timed or not, include those on the perfect crystal, but not any shared ones behind its element's energy."]}}